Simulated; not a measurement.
{"material": "amorphous In₂Si₂O₇ on monolayer WSe₂", "family": "amorphous insulators on monolayer channels", "design": {"channel": "WSe2", "host": "Si", "guest": "In", "share": 0.5, "nitrogen": 0}, "what": "one periodic stack of amorphous In₂Si₂O₇ and monolayer WSe₂, with two interfaces", "formula": "In26W12H8O95Se24Si26", "method": "A stack is periodic, with one perfect trigonal prismatic sheet of 12 formula units between the two faces of a film of the insulator. The film was melted and quenched alone by the learned potential PET-MAD, with every mass set to 25 u, and four hydrogens on each face, which extra anions balance (two H₂O in an oxide). Restraints kept it within 21 Å, the anions apart, and each hydrogen on an anion near its face. That potential, with D3's dispersion, laid the sheet on the film and set the stack's height. Then r²SCAN+rVV10 relaxed its atoms for up to about eight steps at Γ, and r²SCAN at one other k-point lined up the sheet and the film's middle by the potentials at their atoms. The insulator's edges are medians over 6 cells of the glass alone, which PET-MAD quenched and r²SCAN relaxed. They are from PBE0 with 1/ε∞ of exact exchange, in one snapshot of PET-MAD's zero-point and 300 K vibrations. The sheet is cut from the 2H crystal, as r²SCAN+rVV10 relaxes that. Its edges are the free sheet's in HSE06, each moved as spin–orbit coupling moves r²SCAN's. The code is our DFT code, but for the crystal, the spin–orbit shifts and the glass's ε∞, which are VASP's.", "check_against_measurements": {"summary": "This method failed its check, against 20 barriers for holes by photoemission on MoS₂ and WS₂ of one or more layers. A change of insulator was 1.31 eV off (root mean square), where 0.5 was allowed and predicting no change gives 1.28. The values were 1.0 eV off, and the worst, one each of TiO₂ and ZnO, 2.5 eV. Three changes of channel on silica were 0.95 eV off, against 0.57. Six conduction edges by internal photoemission were from 0.4 eV too low to 1.4 eV too high. These figures are from before hydrogen was tethered to the anions in the melt. The channel's gap, which the barrier for electrons subtracts, is unchecked, as are the density, the permittivity and the bonds.", "properties": {}}, "caveats": ["The barriers rest on the dipoles of the film's faces, which the potential and the assumed amount of hydrogen set, and the standard errors leave that out. The potential feels no long-range field, and nothing keeps a film unpolarised. So a stack's barriers are for the film's middle, between faces whose own can differ by 2 eV. An insulator that is grown on a sheet may meet it quite differently, and its screening of the sheet's gap isn't included.", "A stack has a gap if r²SCAN gives it over 0.3 eV at its one k-point. The others are averaged in, and the mean is unsound if they are the majority.", "By our own rule, a cell is partly crystallised if its cations' strongest Bragg peak is over half a perfect crystal's. Glassy ones have 0.15 to 0.4 of it, and some lie between.", "The hybrid's gaps of these glasses can miss those of real films by about 2 eV either way. Silica's is 9.9 eV against a measured 8.9 (Afanas'ev and Stesmans, 2000).", "The quick quench leaves defects in some films, such as molecules of water, or silicon with under four anions."], "against_photoemission": "This very pair wasn't compared. In the check's SiO₂ on multilayer WSe₂, the insulator's conduction edge over the channel's valence edge is 0.41 eV below one group's measured value. This design may miss by another amount.", "this_stack": {"electron_barrier_ev": 0.226, "hole_barrier_ev": 3.203, "r2scan_gap_at_one_k_point_ev": 1.875}, "mean_of_all_stacks": {"electron_barrier_ev": -0.42, "hole_barrier_ev": 3.853, "percent_with_a_gap": 93.75}, "partly_crystallised": false, "strongest_bragg_peak_of_the_cations": 0.183, "closest_pair_across_without_hydrogen": {"atoms": "Se–O", "angstrom": 3.06}, "hydrogens_on_no_anion": 0, "oxygens_with_two_or_more_hydrogens": 0, "silicons_with_under_four_anions": 0, "quench_ps": 14.7, "structure_from_learned_potential": {"lattice_angstrom": [[11.424, 0.0, 0.0], [-5.712, 9.894, 0.0], [0.0, 0.0, 27.563]], "sites_fractional": [["W", 0.202, 0.6684, 0.0641], ["Se", 0.8665, 0.3351, 0.0047], ["Se", 0.8685, 0.3384, 0.1255], ["W", 0.3686, 0.0052, 0.0661], ["Se", 0.035, 0.6701, 0.0039], ["Se", 0.0374, 0.6713, 0.1228], ["W", 0.2006, 0.1704, 0.065], ["Se", 0.8676, 0.8374, 0.0039], ["Se", 0.8674, 0.8357, 0.1247], ["W", 0.3662, 0.5025, 0.0643], ["Se", 0.0341, 0.1697, 0.0043], ["Se", 0.0339, 0.1701, 0.1255], ["W", 0.5359, 0.8372, 0.0656], ["Se", 0.2001, 0.5017, 0.0035], ["Se", 0.2007, 0.503, 0.1251], ["W", 0.5344, 0.3365, 0.0654], ["Se", 0.2034, 0.0051, 0.0045], ["Se", 0.1997, 0.0037, 0.1258], ["W", 0.701, 0.6704, 0.0641], ["Se", 0.3681, 0.3362, 0.0044], ["Se", 0.3671, 0.3372, 0.1252], ["W", 0.8676, 0.0034, 0.065], ["Se", 0.5339, 0.6707, 0.0043], ["Se", 0.5331, 0.668, 0.1243], ["W", 0.7011, 0.1696, 0.066], ["Se", 0.3705, 0.8384, 0.0065], ["Se", 0.367, 0.8357, 0.1257], ["W", 0.8679, 0.5031, 0.0643], ["Se", 0.5354, 0.1697, 0.0059], ["Se", 0.535, 0.1714, 0.1265], ["W", 0.035, 0.8382, 0.0642], ["Se", 0.7005, 0.5023, 0.0044], ["Se", 0.7022, 0.5054, 0.1246], ["W", 0.0342, 0.3364, 0.0647], ["Se", 0.701, 0.0038, 0.005], ["Se", 0.7017, 0.0029, 0.1263], ["O", 0.9226, 0.6115, 0.3061], ["Si", 0.4561, 0.3538, 0.5353], ["Si", 0.3294, 0.278, 0.7855], ["In", 0.0155, 0.4014, 0.3618], ["O", 0.2691, 0.5382, 0.4419], ["Si", 0.3076, 0.7877, 0.8447], ["Si", 0.1426, 0.3712, 0.741], ["O", 0.151, 0.7322, 0.4661], ["O", 0.2707, 0.1212, 0.765], ["O", 0.1713, 0.9297, 0.5854], ["O", 0.6948, 0.4327, 0.8172], ["Si", 0.1354, 0.4249, 0.4718], ["Si", 0.1996, 0.595, 0.5671], ["O", 0.7863, 0.7635, 0.3129], ["O", 0.0747, 0.6206, 0.5827], ["In", 0.1288, 0.8705, 0.5128], ["In", 0.9083, 0.0351, 0.6883], ["O", 0.3516, 0.7806, 0.3464], ["O", 0.5529, 0.4275, 0.2973], ["O", 0.2183, 0.6491, 0.2659], ["O", 0.36, 0.226, 0.5694], ["O", 0.7158, 0.2133, 0.802], ["O", 0.2448, 0.5312, 0.611], ["O", 0.0348, 0.926, 0.2791], ["In", 0.7229, 0.2799, 0.5474], ["O", 0.4429, 0.1381, 0.4155], ["O", 0.862, 0.1757, 0.3731], ["O", 0.588, 0.5508, 0.902], ["O", 0.0892, 0.6205, 0.3702], ["In", 0.49, 0.2976, 0.6338], ["O", 0.6766, 0.8343, 0.4942], ["O", 0.9364, 0.3439, 0.2949], ["O", 0.6273, 0.9697, 0.7789], ["In", 0.0979, 0.9038, 0.7867], ["O", 0.2376, 0.4995, 0.3398], ["O", 0.1315, 0.4788, 0.5248], ["O", 0.8263, 0.4233, 0.7451], ["O", 0.0373, 0.6673, 0.674], ["Si", 0.8649, 0.0454, 0.3941], ["In", 0.4619, 0.9082, 0.5186], ["In", 0.6618, 0.4764, 0.743], ["Si", 0.6248, 0.1018, 0.7612], ["O", 0.1062, 0.4646, 0.7751], ["In", 0.6141, 0.0404, 0.6354], ["O", 0.9504, 0.0705, 0.4434], ["In", 0.2755, 0.7177, 0.4169], ["O", 0.5968, 0.9671, 0.3055], ["O", 0.2026, 0.3029, 0.7777], ["In", 0.3359, 0.0642, 0.8676], ["O", 0.5116, 0.191, 0.8981], ["O", 0.4488, 0.6475, 0.294], ["In", 0.4303, 0.9909, 0.3112], ["In", 0.7026, 0.6634, 0.6489], ["O", 0.9254, 0.4373, 0.838], ["O", 0.8569, 0.2153, 0.5444], ["In", 0.1566, 0.1075, 0.5872], ["O", 0.3891, 0.3427, 0.3852], ["Si", 0.4627, 0.1368, 0.4742], ["O", 0.1734, 0.6417, 0.8469], ["O", 0.0481, 0.0033, 0.6543], ["O", 0.6832, 0.7856, 0.807], ["O", 0.4964, 0.7268, 0.7416], ["O", 0.3399, 0.8667, 0.8977], ["In", 0.4164, 0.479, 0.442], ["Si", 0.3261, 0.4908, 0.6494], ["O", 0.7483, 0.6823, 0.731], ["O", 0.32, 0.7349, 0.5487], ["O", 0.2175, 0.2678, 0.2822], ["O", 0.2449, 0.4685, 0.7008], ["Si", 0.3378, 0.1774, 0.3895], ["O", 0.6061, 0.9222, 0.5701], ["O", 0.0676, 0.2215, 0.5906], ["In", 0.9521, 0.5686, 0.4647], ["In", 0.6505, 0.8242, 0.2845], ["In", 0.3828, 0.437, 0.3161], ["In", 0.2323, 0.0883, 0.2691], ["O", 0.9087, 0.7616, 0.8084], ["O", 0.9329, 0.6702, 0.2153], ["O", 0.8776, 0.4216, 0.6302], ["O", 0.198, 0.118, 0.42], ["O", 0.806, 0.4592, 0.5141], ["In", 0.7531, 0.5923, 0.2651], ["O", 0.8666, 0.6511, 0.6107], ["In", 0.7685, 0.1614, 0.3], ["O", 0.9182, 0.944, 0.7531], ["O", 0.9281, 0.7319, 0.4977], ["Si", 0.5598, 0.8112, 0.7905], ["O", 0.9992, 0.2527, 0.7172], ["Si", 0.1039, 0.1322, 0.4619], ["O", 0.4786, 0.8717, 0.6705], ["O", 0.3408, 0.9953, 0.4964], ["In", 0.1177, 0.8651, 0.655], ["In", 0.0998, 0.7382, 0.2633], ["Si", 0.8111, 0.7938, 0.7749], ["O", 0.6884, 0.4048, 0.2308], ["O", 0.5599, 0.6632, 0.4181], ["O", 0.4602, 0.3829, 0.7574], ["O", 0.6418, 0.4654, 0.6694], ["O", 0.806, 0.0178, 0.2569], ["O", 0.3212, 0.1038, 0.3379], ["O", 0.4374, 0.7733, 0.8291], ["O", 0.5955, 0.1922, 0.6056], ["Si", 0.9602, 0.6464, 0.3633], ["O", 0.9387, 0.0015, 0.3528], ["O", 0.6896, 0.1438, 0.7075], ["O", 0.6897, 0.7278, 0.5759], ["O", 0.3809, 0.1221, 0.6747], ["O", 0.4138, 0.2194, 0.2364], ["O", 0.6653, 0.6985, 0.2291], ["Si", 0.0843, 0.4834, 0.8319], ["Si", 0.6059, 0.8092, 0.4406], ["O", 0.701, 0.8479, 0.6737], ["O", 0.4777, 0.2828, 0.4867], ["O", 0.2728, 0.9257, 0.2616], ["O", 0.355, 0.2642, 0.8426], ["O", 0.1297, 0.9981, 0.8583], ["Si", 0.5581, 0.3049, 0.2635], ["Si", 0.3074, 0.6477, 0.3103], ["Si", 0.9094, 0.1462, 0.5811], ["O", 0.1157, 0.056, 0.5088], ["O", 0.4796, 0.6311, 0.6561], ["In", 0.7711, 0.6113, 0.542], ["O", 0.1234, 0.3961, 0.8678], ["O", 0.0086, 0.4108, 0.4399], ["O", 0.8592, 0.9881, 0.5646], ["Si", 0.5361, 0.7751, 0.6854], ["O", 0.5906, 0.1271, 0.4953], ["O", 0.1579, 0.294, 0.4701], ["O", 0.8483, 0.5506, 0.4012], ["O", 0.2762, 0.895, 0.8175], ["O", 0.589, 0.197, 0.2941], ["O", 0.8348, 0.1281, 0.6366], ["O", 0.5951, 0.4315, 0.5672], ["In", 0.8696, 0.318, 0.6894], ["O", 0.4744, 0.0827, 0.7594], ["Si", 0.9423, 0.8753, 0.3283], ["O", 0.3502, 0.3691, 0.6399], ["O", 0.4755, 0.8335, 0.4494], ["O", 0.7125, 0.9215, 0.403], ["Si", 0.3447, 0.0622, 0.7275], ["Si", 0.7969, 0.3774, 0.8022], ["Si", 0.9623, 0.5847, 0.6256], ["O", 0.0033, 0.8078, 0.3661], ["Si", 0.7079, 0.8671, 0.5517], ["In", 0.5523, 0.3748, 0.8744], ["O", 0.4187, 0.4615, 0.5144], ["O", 0.2118, 0.9092, 0.7244], ["H", 0.1341, 0.2693, 0.2859], ["H", 0.5842, 0.6435, 0.2107], ["H", 0.9117, 0.5803, 0.2055], ["H", 0.8947, 0.0279, 0.2542], ["H", 0.1538, 0.3399, 0.8527], ["H", 0.3748, 0.8456, 0.9265], ["H", 0.0666, 0.9251, 0.8787], ["H", 0.6334, 0.6208, 0.8781]]}, "structure_after_r2scan": {"lattice_angstrom": [[11.424, 0.0, 0.0], [-5.712, 9.894, 0.0], [0.0, 0.0, 27.563]], "sites_fractional": [["W", 0.3027, 0.6994, 0.0571], ["Se", 0.9695, 0.3664, 0.9963], ["Se", 0.9706, 0.3672, 0.1178], ["W", 0.4711, 0.0351, 0.0569], ["Se", 0.1357, 0.6987, 0.9965], ["Se", 0.1366, 0.7005, 0.1177], ["W", 0.3029, 0.2007, 0.0565], ["Se", 0.9704, 0.8677, 0.9957], ["Se", 0.9693, 0.8673, 0.1169], ["W", 0.4707, 0.5348, 0.056], ["Se", 0.1368, 0.2015, 0.9957], ["Se", 0.1373, 0.2008, 0.1174], ["W", 0.639, 0.8676, 0.0572], ["Se", 0.3032, 0.5343, 0.9957], ["Se", 0.3046, 0.5337, 0.1174], ["W", 0.6359, 0.3648, 0.0563], ["Se", 0.3025, 0.0333, 0.9963], ["Se", 0.3029, 0.034, 0.1172], ["W", 0.8032, 0.7002, 0.056], ["Se", 0.4698, 0.3672, 0.9959], ["Se", 0.4704, 0.3675, 0.1169], ["W", 0.9708, 0.0349, 0.0565], ["Se", 0.6375, 0.702, 0.9956], ["Se", 0.6377, 0.6999, 0.1167], ["W", 0.8029, 0.2004, 0.0573], ["Se", 0.4724, 0.8668, 0.9978], ["Se", 0.4707, 0.8673, 0.1176], ["W", 0.9699, 0.5331, 0.0569], ["Se", 0.6378, 0.1992, 0.9959], ["Se", 0.6361, 0.2005, 0.1181], ["W", 0.136, 0.8664, 0.0567], ["Se", 0.8032, 0.5325, 0.9957], ["Se", 0.8011, 0.5317, 0.1161], ["W", 0.1374, 0.3676, 0.0567], ["Se", 0.8039, 0.0348, 0.9963], ["Se", 0.8047, 0.0342, 0.1179], ["O", 0.9048, 0.5994, 0.3039], ["Si", 0.4275, 0.3439, 0.5384], ["Si", 0.303, 0.2679, 0.7898], ["In", 0.9974, 0.3926, 0.3623], ["O", 0.245, 0.5313, 0.4445], ["Si", 0.2844, 0.7848, 0.8486], ["Si", 0.118, 0.364, 0.7441], ["O", 0.1223, 0.7218, 0.4671], ["O", 0.2419, 0.1102, 0.7697], ["O", 0.1433, 0.9196, 0.5873], ["O", 0.67, 0.4263, 0.8199], ["Si", 0.1097, 0.4165, 0.473], ["Si", 0.1706, 0.5846, 0.5683], ["O", 0.7701, 0.754, 0.3104], ["O", 0.0447, 0.6107, 0.5821], ["In", 0.1013, 0.8586, 0.5147], ["In", 0.8831, 0.0284, 0.691], ["O", 0.3322, 0.7716, 0.3487], ["O", 0.5376, 0.4176, 0.2975], ["O", 0.2106, 0.6374, 0.2667], ["O", 0.3309, 0.2174, 0.573], ["O", 0.6914, 0.2078, 0.8039], ["O", 0.2132, 0.523, 0.6138], ["O", 0.0124, 0.9407, 0.2786], ["In", 0.6941, 0.2764, 0.5512], ["O", 0.4182, 0.128, 0.4187], ["O", 0.8385, 0.1663, 0.3746], ["O", 0.57, 0.5541, 0.898], ["O", 0.0679, 0.6116, 0.3701], ["In", 0.4589, 0.2881, 0.6377], ["O", 0.6491, 0.8276, 0.4978], ["O", 0.921, 0.3321, 0.2955], ["O", 0.6045, 0.9643, 0.7792], ["In", 0.075, 0.8969, 0.7936], ["O", 0.221, 0.4908, 0.3432], ["O", 0.1046, 0.4667, 0.5266], ["O", 0.8029, 0.4195, 0.7476], ["O", 0.0166, 0.6618, 0.6742], ["Si", 0.8378, 0.035, 0.3964], ["In", 0.4362, 0.8992, 0.5213], ["In", 0.6359, 0.4698, 0.7461], ["Si", 0.5992, 0.0965, 0.7633], ["O", 0.0826, 0.4578, 0.7783], ["In", 0.5889, 0.0348, 0.6384], ["O", 0.9262, 0.0625, 0.4452], ["In", 0.2501, 0.7093, 0.4184], ["O", 0.577, 0.9555, 0.3069], ["O", 0.1782, 0.2955, 0.7803], ["In", 0.3047, 0.0566, 0.8786], ["O", 0.4891, 0.1869, 0.902], ["O", 0.4361, 0.6391, 0.299], ["In", 0.4124, 0.9827, 0.311], ["In", 0.676, 0.6561, 0.652], ["O", 0.9016, 0.4316, 0.8404], ["O", 0.8241, 0.2061, 0.5484], ["In", 0.1253, 0.0955, 0.5881], ["O", 0.3694, 0.3349, 0.3877], ["Si", 0.4345, 0.1265, 0.4774], ["O", 0.1491, 0.639, 0.8485], ["O", 0.0212, 0.9948, 0.6562], ["O", 0.6561, 0.7786, 0.809], ["O", 0.4695, 0.7195, 0.7437], ["O", 0.3196, 0.8571, 0.9028], ["In", 0.39, 0.4691, 0.4445], ["Si", 0.2977, 0.485, 0.6517], ["O", 0.723, 0.6761, 0.7334], ["O", 0.2923, 0.7241, 0.5501], ["O", 0.2052, 0.2647, 0.2841], ["O", 0.2189, 0.4624, 0.7036], ["Si", 0.3165, 0.1693, 0.3912], ["O", 0.5772, 0.9121, 0.5741], ["O", 0.0403, 0.2135, 0.5919], ["In", 0.9222, 0.5607, 0.4642], ["In", 0.6328, 0.8145, 0.2835], ["In", 0.3705, 0.4292, 0.3181], ["In", 0.2137, 0.0814, 0.2705], ["O", 0.8817, 0.7562, 0.8111], ["O", 0.93, 0.6873, 0.2147], ["O", 0.8522, 0.4151, 0.6323], ["O", 0.174, 0.11, 0.4205], ["O", 0.7765, 0.4505, 0.5141], ["In", 0.7399, 0.585, 0.2611], ["O", 0.8377, 0.6408, 0.6127], ["In", 0.7496, 0.1508, 0.3005], ["O", 0.8894, 0.9395, 0.7558], ["O", 0.8997, 0.724, 0.4994], ["Si", 0.5347, 0.8061, 0.7923], ["O", 0.9745, 0.2467, 0.72], ["Si", 0.0803, 0.1239, 0.4626], ["O", 0.4516, 0.8668, 0.6736], ["O", 0.3129, 0.9841, 0.4991], ["In", 0.0973, 0.862, 0.6583], ["In", 0.086, 0.7158, 0.2619], ["Si", 0.7852, 0.7888, 0.7772], ["O", 0.6684, 0.3961, 0.2287], ["O", 0.536, 0.6545, 0.4225], ["O", 0.4337, 0.3675, 0.7602], ["O", 0.6107, 0.4577, 0.6726], ["O", 0.7846, 0.0086, 0.2563], ["O", 0.3052, 0.099, 0.3394], ["O", 0.414, 0.7722, 0.8311], ["O", 0.5673, 0.1861, 0.6097], ["Si", 0.9414, 0.6403, 0.361], ["O", 0.9063, 0.9845, 0.356], ["O", 0.6636, 0.1419, 0.7095], ["O", 0.6631, 0.7194, 0.579], ["O", 0.346, 0.1106, 0.6782], ["O", 0.3949, 0.2066, 0.237], ["O", 0.6371, 0.6816, 0.2288], ["Si", 0.0612, 0.4799, 0.8348], ["Si", 0.5792, 0.801, 0.4439], ["O", 0.6731, 0.8405, 0.6758], ["O", 0.4447, 0.2708, 0.4897], ["O", 0.2462, 0.9115, 0.2658], ["O", 0.3287, 0.2574, 0.8471], ["O", 0.1015, 0.9913, 0.8649], ["Si", 0.5408, 0.2962, 0.2628], ["Si", 0.2939, 0.6385, 0.3137], ["Si", 0.8813, 0.1389, 0.584], ["O", 0.0917, 0.0478, 0.5099], ["O", 0.4505, 0.6254, 0.6577], ["In", 0.743, 0.6025, 0.5439], ["O", 0.1037, 0.3977, 0.8718], ["O", 0.984, 0.4033, 0.4406], ["O", 0.8311, 0.9803, 0.5678], ["Si", 0.5084, 0.7686, 0.6876], ["O", 0.5628, 0.1196, 0.4997], ["O", 0.1348, 0.2864, 0.4707], ["O", 0.8274, 0.5504, 0.3995], ["O", 0.2509, 0.8941, 0.824], ["O", 0.5729, 0.1879, 0.2932], ["O", 0.8094, 0.1211, 0.6399], ["O", 0.5687, 0.4196, 0.5694], ["In", 0.8464, 0.3143, 0.6922], ["O", 0.4477, 0.0739, 0.7615], ["Si", 0.9229, 0.8716, 0.3267], ["O", 0.3227, 0.3637, 0.6421], ["O", 0.4484, 0.8244, 0.4522], ["O", 0.685, 0.9148, 0.407], ["Si", 0.3152, 0.0522, 0.7316], ["Si", 0.7726, 0.3722, 0.8047], ["Si", 0.9372, 0.5785, 0.6266], ["O", 0.9903, 0.8032, 0.3614], ["Si", 0.6798, 0.8586, 0.5553], ["In", 0.5274, 0.3697, 0.8782], ["O", 0.3942, 0.4546, 0.5174], ["O", 0.183, 0.8985, 0.729], ["H", 0.1239, 0.2712, 0.2838], ["H", 0.551, 0.6211, 0.214], ["H", 0.9089, 0.6217, 0.1892], ["H", 0.8734, 0.0182, 0.253], ["H", 0.1265, 0.3335, 0.8587], ["H", 0.3841, 0.8531, 0.9248], ["H", 0.0327, 0.9277, 0.8867], ["H", 0.6304, 0.6212, 0.875]]}, "definitions": "The barrier for holes is the channel's valence edge less the insulator's, and that for electrons is the insulator's conduction edge less the channel's. By our own rule, the glass's valence edge passes over one filled level for every 20 anions, which in oxides usually puts it 0.2 to 0.7 eV under the highest, and with nitrogen can put it further. Its conduction edge passes over up to as many empty levels that are spread over fewer than ten atoms.", "run_times": ["r²SCAN and HSE06 on the channel in our DFT code, 2 runs (3 to 12 atoms): 24 to 45 s each on 16 vCPUs (AMD EPYC, Intel Xeon).", "melt, quench and vibrations of the glass with PET-MAD, 6 runs (121 atoms): 1,505 to 3,036 s each on 4 vCPUs (AMD EPYC, Intel Xeon).", "r²SCAN relaxation of the glass in our DFT code, 6 runs (121 atoms): 483 to 802 s each on 16 vCPUs (AMD EPYC, Intel Xeon).", "levels of the glass in our DFT code, once with HSE06 and twice with dielectric-dependent PBE0, 6 runs (121 atoms): 249 to 633 s each on 16 vCPUs (AMD EPYC, Intel Xeon).", "melt and quench of the film with PET-MAD, 16 runs (155 atoms): 1,065 to 4,003 s each on 4 vCPUs (AMD EPYC, Intel Xeon).", "relaxation of the sheet on the film with PET-MAD and D3, 16 runs (191 atoms): 547 to 1,160 s each on 4 vCPUs (AMD EPYC).", "r²SCAN+rVV10 relaxation of the stack in our DFT code, 16 runs (191 atoms): 89 to 227 s each on 16 vCPUs (AMD EPYC)."]}